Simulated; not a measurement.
{"material": "amorphous Tm₀.₆B₀.₄O₁.₅ on Si", "family": "amorphous insulators on silicon, germanium and other cubic channels", "design": {"channel": "Si", "host": "Tm", "guest": "B", "share": 0.4, "nitrogen": 0}, "what": "one cell of amorphous Tm₀.₆B₀.₄O₁.₅", "formula": "Tm26B18O66", "method": "Quenched from the melt with the learned potential PET-MAD, which also gave the vibrations, and relaxed with its cell in r²SCAN (our DFT code). The gap with vibrations is from one snapshot, so its difference from the gap at rest is noisy. A gap is at Γ. It passes over one filled level for every 20 anions, and up to as many empty ones that are spread over fewer than ten atoms. The optical permittivity is from r²SCAN in VASP.", "check_against_measurements": {"summary": "This method failed its check, against internal photoemission from one group on 12 channels and photoemission from seven groups on silicon. Between channels, a change in the insulator's conduction edge over the channel's valence edge was 0.68 eV off (root mean square), where 0.5 was allowed and predicting no change gives 0.70. A change of insulator was 0.69 eV off for electrons, against 0.64, and 0.87 for holes, against 0.92. Without silica, both were about twice as far off as predicting no change. Against internal photoemission, the conduction edges of insulators other than silica lay 0.5 eV too low on silicon, on average, and 0.5 eV too high on germanium. Barriers for holes were 0.7 eV too high on average, and Al₂O₃'s and HfO₂'s on silicon 0.9 to 2.3 eV too high. Nine of the alloy channels weren't compared, SiGe among them. The channel's gap, which the barrier for electrons subtracts, is unchecked, as are the density, the permittivity and the bonds.", "properties": {}}, "known_limit": "Where our DFT code holds a lanthanide's 4f shell in the core, it uses pslibrary's PAW files with an added f projector. That projector was set by agreement with VASP, so a repeat in VASP isn't wholly independent.", "caveats": ["The learned potential treated Tm as Lu. DFT has Tm with its 4f shell in the core, so the edges leave out any 4f levels.", "By our own rule, a cell is partly crystallised if its cations' strongest Bragg peak is over half a perfect crystal's. Glassy ones have 0.15 to 0.4 of it, and some lie between.", "The hybrid's gaps of these glasses can miss those of real films by about 2 eV either way. Silica's is 9.9 eV against a measured 8.9 (Afanas'ev and Stesmans, 2000)."], "quench_ps": 14.7, "partly_crystallised": false, "density_g_cm3": 6.801, "optical_permittivity_zz": 3.17, "gap_ev": {"r2scan": 4.691, "hse06": 5.771, "dielectric_dependent_pbe0": 7.13, "dielectric_dependent_pbe0_with_vibrations": 6.853}, "cations": {"B": {"anions_around": 3.278, "median_bond_angstrom": 1.398}, "Tm": {"anions_around": 6.731, "median_bond_angstrom": 2.258}}, "largest_force_left_ev_angstrom": 0.049, "structure_from_learned_potential": {"lattice_angstrom": [[11.149, 0.0, 0.0], [0.0, 11.149, 0.0], [0.0, 0.0, 11.149]], "sites_fractional": [["O", 0.7266, 0.7978, 0.6192], ["Tm", 0.9672, 0.4336, 0.3373], ["O", 0.6214, 0.0376, 0.7454], ["O", 0.0073, 0.6689, 0.6619], ["O", 0.1345, 0.4523, 0.263], ["Tm", 0.8003, 0.1114, 0.7078], ["Tm", 0.8583, 0.3026, 0.049], ["Tm", 0.1706, 0.4083, 0.0864], ["Tm", 0.625, 0.0644, 0.9467], ["O", 0.3868, 0.3448, 0.5536], ["Tm", 0.9154, 0.8857, 0.9752], ["O", 0.8974, 0.7135, 0.9032], ["O", 0.6522, 0.6538, 0.0771], ["O", 0.3866, 0.5207, 0.8684], ["O", 0.8303, 0.0123, 0.5421], ["O", 0.4631, 0.8986, 0.729], ["B", 0.0246, 0.0276, 0.7752], ["O", 0.3116, 0.5586, 0.1155], ["Tm", 0.1921, 0.1761, 0.3548], ["O", 0.2428, 0.0371, 0.5963], ["B", 0.1858, 0.9281, 0.6262], ["B", 0.8094, 0.0419, 0.1664], ["B", 0.6365, 0.2241, 0.1516], ["O", 0.3806, 0.0604, 0.3587], ["O", 0.9011, 0.9664, 0.7955], ["O", 0.4989, 0.8816, 0.1499], ["O", 0.3658, 0.7758, 0.0245], ["B", 0.2825, 0.5525, 0.808], ["O", 0.8743, 0.6229, 0.3671], ["O", 0.7863, 0.9808, 0.2811], ["Tm", 0.7581, 0.4254, 0.5684], ["B", 0.2804, 0.396, 0.5076], ["O", 0.0793, 0.6327, 0.4213], ["O", 0.8758, 0.4418, 0.1706], ["O", 0.26, 0.4838, 0.7095], ["Tm", 0.1224, 0.0764, 0.0768], ["O", 0.7572, 0.5335, 0.7385], ["B", 0.7544, 0.6528, 0.4017], ["O", 0.749, 0.9746, 0.0611], ["O", 0.7321, 0.341, 0.3836], ["B", 0.6156, 0.3451, 0.3453], ["O", 0.9529, 0.8079, 0.4381], ["O", 0.5948, 0.0794, 0.4261], ["O", 0.7014, 0.5892, 0.487], ["Tm", 0.3876, 0.2007, 0.0749], ["Tm", 0.9149, 0.8322, 0.6408], ["B", 0.5075, 0.0132, 0.7114], ["B", 0.6338, 0.2957, 0.9276], ["O", 0.001, 0.1388, 0.7119], ["O", 0.0259, 0.3822, 0.7595], ["O", 0.7654, 0.1733, 0.1791], ["Tm", 0.695, 0.9063, 0.4639], ["O", 0.3663, 0.7596, 0.3582], ["B", 0.4504, 0.8619, 0.0407], ["Tm", 0.85, 0.6022, 0.0642], ["O", 0.0566, 0.555, 0.0129], ["O", 0.0864, 0.8772, 0.0498], ["O", 0.2205, 0.8243, 0.5813], ["Tm", 0.0084, 0.8742, 0.2473], ["O", 0.171, 0.7598, 0.2221], ["O", 0.9911, 0.2276, 0.3853], ["O", 0.6987, 0.7478, 0.3488], ["O", 0.8302, 0.4601, 0.9226], ["Tm", 0.182, 0.6408, 0.5973], ["B", 0.498, 0.8331, 0.8271], ["O", 0.1453, 0.0099, 0.2715], ["O", 0.7399, 0.2132, 0.889], ["O", 0.9368, 0.4475, 0.5247], ["O", 0.2662, 0.2106, 0.7202], ["O", 0.0843, 0.9345, 0.6988], ["Tm", 0.8084, 0.1573, 0.401], ["O", 0.4642, 0.7102, 0.5428], ["B", 0.9724, 0.6886, 0.4163], ["Tm", 0.3122, 0.9105, 0.2389], ["O", 0.4944, 0.9021, 0.4546], ["O", 0.816, 0.2463, 0.5843], ["Tm", 0.1187, 0.2455, 0.8458], ["O", 0.5623, 0.1287, 0.113], ["O", 0.5248, 0.7174, 0.8294], ["O", 0.5542, 0.4429, 0.626], ["Tm", 0.605, 0.6565, 0.653], ["Tm", 0.016, 0.2927, 0.5875], ["O", 0.8749, 0.7762, 0.1437], ["O", 0.2354, 0.2374, 0.1852], ["B", 0.3106, 0.1148, 0.6628], ["O", 0.1884, 0.317, 0.4943], ["Tm", 0.1776, 0.708, 0.0291], ["O", 0.632, 0.4084, 0.8602], ["O", 0.0823, 0.054, 0.8861], ["O", 0.576, 0.287, 0.2471], ["O", 0.509, 0.9027, 0.9353], ["O", 0.5307, 0.4075, 0.4118], ["Tm", 0.4733, 0.6103, 0.012], ["B", 0.4359, 0.7855, 0.4545], ["Tm", 0.4056, 0.3457, 0.7761], ["B", 0.7392, 0.4684, 0.8401], ["O", 0.4355, 0.103, 0.6693], ["B", 0.4938, 0.4035, 0.5285], ["O", 0.3132, 0.0295, 0.0731], ["Tm", 0.989, 0.563, 0.8187], ["O", 0.6543, 0.3179, 0.0553], ["O", 0.5187, 0.2345, 0.9043], ["O", 0.2816, 0.3062, 0.9432], ["Tm", 0.2471, 0.6023, 0.3022], ["B", 0.4861, 0.0258, 0.4104], ["O", 0.2046, 0.6437, 0.8339], ["O", 0.2809, 0.5124, 0.4738], ["Tm", 0.6854, 0.8177, 0.172], ["O", 0.935, 0.0391, 0.137], ["O", 0.0431, 0.2634, 0.0235]]}, "structure_after_r2scan": {"lattice_angstrom": [[10.827, 0.12, 0.053], [0.12, 11.205, -0.006], [0.053, -0.006, 11.358]], "sites_fractional": [["O", 0.728, 0.7983, 0.6268], ["Tm", 0.9562, 0.4192, 0.3339], ["O", 0.6152, 0.0346, 0.7469], ["O", 0.036, 0.6757, 0.6654], ["O", 0.132, 0.4443, 0.2632], ["Tm", 0.7957, 0.1099, 0.7042], ["Tm", 0.8564, 0.3022, 0.0445], ["Tm", 0.1692, 0.4068, 0.0863], ["Tm", 0.6262, 0.059, 0.9452], ["O", 0.3915, 0.336, 0.5494], ["Tm", 0.9194, 0.8889, 0.9739], ["O", 0.9123, 0.716, 0.901], ["O", 0.652, 0.6603, 0.0731], ["O", 0.4002, 0.5264, 0.8741], ["O", 0.8387, 0.0094, 0.5431], ["O", 0.4443, 0.9073, 0.7372], ["B", 0.0239, 0.0301, 0.7785], ["O", 0.3071, 0.5633, 0.1169], ["Tm", 0.1975, 0.1661, 0.3572], ["O", 0.2244, 0.0667, 0.5808], ["B", 0.1789, 0.9508, 0.6085], ["B", 0.8101, 0.0431, 0.1657], ["B", 0.6366, 0.2225, 0.1506], ["O", 0.3813, 0.0456, 0.367], ["O", 0.9004, 0.9667, 0.7952], ["O", 0.4847, 0.8752, 0.1507], ["O", 0.343, 0.7934, 0.0228], ["B", 0.2947, 0.5643, 0.814], ["O", 0.8757, 0.6145, 0.3639], ["O", 0.7952, 0.9785, 0.2801], ["Tm", 0.7478, 0.4261, 0.5604], ["B", 0.2842, 0.3902, 0.5028], ["O", 0.0846, 0.6368, 0.4266], ["O", 0.8741, 0.4403, 0.1635], ["O", 0.2769, 0.5075, 0.709], ["Tm", 0.124, 0.0719, 0.0802], ["O", 0.75, 0.5301, 0.7346], ["B", 0.752, 0.6504, 0.3972], ["O", 0.749, 0.9749, 0.0655], ["O", 0.7489, 0.3392, 0.3714], ["B", 0.6265, 0.3432, 0.3422], ["O", 0.9345, 0.7994, 0.4435], ["O", 0.6007, 0.0632, 0.4287], ["O", 0.6975, 0.5994, 0.4896], ["Tm", 0.39, 0.1973, 0.0664], ["Tm", 0.9249, 0.8297, 0.6469], ["B", 0.4996, 0.0128, 0.7078], ["B", 0.6353, 0.286, 0.9235], ["O", 0.997, 0.1441, 0.7208], ["O", 0.0378, 0.383, 0.7561], ["O", 0.7656, 0.173, 0.1786], ["Tm", 0.7109, 0.8939, 0.4642], ["O", 0.3642, 0.7439, 0.3746], ["B", 0.4099, 0.8999, 0.0456], ["Tm", 0.8513, 0.6013, 0.0569], ["O", 0.0547, 0.5467, 0.0124], ["O", 0.088, 0.8804, 0.0586], ["O", 0.2099, 0.8533, 0.5487], ["Tm", 0.9992, 0.8748, 0.2491], ["O", 0.1651, 0.7552, 0.2312], ["O", 0.9939, 0.2187, 0.3881], ["O", 0.6965, 0.743, 0.3398], ["O", 0.8278, 0.4592, 0.9169], ["Tm", 0.2129, 0.6589, 0.5828], ["B", 0.4844, 0.8469, 0.8361], ["O", 0.1454, 0.0053, 0.2709], ["O", 0.7457, 0.205, 0.8902], ["O", 0.9326, 0.4425, 0.5212], ["O", 0.2758, 0.2162, 0.7221], ["O", 0.0909, 0.9449, 0.698], ["Tm", 0.8104, 0.1492, 0.4034], ["O", 0.4352, 0.7123, 0.5693], ["B", 0.9698, 0.6831, 0.4177], ["Tm", 0.3115, 0.8915, 0.2577], ["O", 0.4987, 0.8866, 0.4621], ["O", 0.807, 0.2453, 0.5814], ["Tm", 0.1214, 0.2429, 0.8472], ["O", 0.5626, 0.1268, 0.115], ["O", 0.5207, 0.7321, 0.8356], ["O", 0.5425, 0.4554, 0.6287], ["Tm", 0.6022, 0.6627, 0.6638], ["Tm", 0.0175, 0.2918, 0.5891], ["O", 0.8764, 0.7744, 0.1374], ["O", 0.238, 0.2219, 0.182], ["B", 0.3097, 0.1265, 0.6496], ["O", 0.1889, 0.3159, 0.489], ["Tm", 0.1683, 0.7073, 0.0381], ["O", 0.6328, 0.3922, 0.8484], ["O", 0.0815, 0.0505, 0.8894], ["O", 0.5773, 0.2901, 0.2478], ["O", 0.4931, 0.9183, 0.938], ["O", 0.5524, 0.4053, 0.4243], ["Tm", 0.4664, 0.6381, 0.0137], ["B", 0.4289, 0.7792, 0.4705], ["Tm", 0.4149, 0.3566, 0.7804], ["B", 0.7375, 0.462, 0.8334], ["O", 0.4346, 0.0956, 0.6436], ["B", 0.494, 0.405, 0.5319], ["O", 0.331, 0.0096, 0.0666], ["Tm", 0.012, 0.5657, 0.8154], ["O", 0.6475, 0.3135, 0.0505], ["O", 0.5184, 0.2251, 0.9014], ["O", 0.2849, 0.3117, 0.9428], ["Tm", 0.2428, 0.5928, 0.3019], ["B", 0.4895, 0.0107, 0.4179], ["O", 0.2103, 0.6462, 0.8539], ["O", 0.2903, 0.5058, 0.4696], ["Tm", 0.6777, 0.8205, 0.1696], ["O", 0.9374, 0.0413, 0.1339], ["O", 0.0471, 0.2593, 0.0238]]}, "run_times": ["r²SCAN and HSE06 on the channel's crystal in our DFT code (8 atoms): 26 s on 16 vCPUs (Intel Xeon).", "melt, quench and vibrations of the glass with PET-MAD, 6 runs (110 atoms): 1,004 to 1,323 s each on 4 vCPUs (Intel Xeon).", "r²SCAN relaxation of the glass in our DFT code, 6 runs (110 atoms): 260 to 825 s each on 16 vCPUs (AMD EPYC, Intel Xeon).", "levels of the glass in our DFT code, once with HSE06 and twice with dielectric-dependent PBE0, 6 runs (110 atoms): 285 to 583 s each on 16 vCPUs (AMD EPYC, Intel Xeon).", "melt and quench of the insulator on the channel with PET-MAD, 10 runs (224 atoms): 722 to 1,445 s each on 16 vCPUs (AMD EPYC, Intel Xeon).", "r²SCAN relaxation of the stack in our DFT code, 10 runs (224 atoms): 146 to 671 s each on 16 vCPUs (Intel Xeon)."]}